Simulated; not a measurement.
{"formula": "Ba2Sr2Pt", "space_group": "C2/m", "property": "Bader charges", "method": {"name": "r²SCAN+rVV10, with Bader's analysis of the density", "program": "our DFT code", "known_error": "In our tests on over 100 crystals, our DFT code's and VASP's mean charges of an element differed by 0.01 e in the median, and by about 0.3 e at most, in perchlorates, where our DFT code's match a calculation with all the electrons."}, "notes": ["Sites are numbered by element in the order of the structure's list, and are given only where an element's atoms differ by 0.05 e or more.", "A Bader charge is not an oxidation state: in a salt it's usually smaller, and in an alloy it also counts how the atoms share the space.", "Our own script averages the atoms' charges, and gives any maximum of the density on a bond between two like atoms of a non-metal or metalloid to those atoms.", "Electrons between the atoms, as in an electride, count as an atom's unless the density has a maximum there.", "The values leave out spin–orbit coupling."], "values": {"mean_charges_e": {"Ba": 0.71, "Sr": 0.4, "Pt": -2.22}, "charges_of_unlike_sites_e": {"Ba1": 0.64, "Ba2": 0.79, "Sr1": 0.23, "Sr2": 0.57}, "mean_basin_volumes_Å3": {"Ba": 47.3, "Sr": 50.8, "Pt": 50.2}}, "structure": {"cell": {"a": 29.877, "b": 4.509, "c": 7.513, "beta": 103.15}, "sites": [["Ba", "4i", 0.0594, 0, 0.2517], ["Ba", "4i", 0.3166, 0, 0.4873], ["Sr", "4i", 0.1867, 0, -0.0032], ["Sr", "4i", 0.4288, 0, 0.2547], ["Pt", "4i", 0.1244, 0, 0.6253]], "relaxed_in": "r²SCAN+rVV10", "starting_structure": "a calculated one from the Alexandria database"}, "ground_state": {"method": "r²SCAN+rVV10", "program": "our DFT code", "energy_above_hull_meV_per_atom": 13, "magnetic_order": "none"}, "run_times": {"this_property": ["Our DFT code, r²SCAN+rVV10 single point with Bader charges (10 atoms, 192 k-points): 24 s on 16 vCPUs (AMD EPYC)."]}}